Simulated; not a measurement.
{"formula": "Ni5ZnSb", "space_group": "P4/mmm", "property": "magnetic moments under pressure", "method": {"name": "r²SCAN, from cells of slightly less and more volume with the shape and atoms relaxed, at 0 K", "program": "dft", "known_error": "In our tests of r²SCAN on three strongly magnetic metals, the net moment's fall with pressure was within 12% of the measured one in two of them, but three times too small in YFe₂, and in 29 crystals whose d ln m/d ln V was 1 or more, another meta-GGA found no magnetic order in half, and typically differed by a factor of two in the rest."}, "notes": ["The values leave out spin–orbit coupling."], "caution": "The crystal's structure or ground state is in some doubt; see the notes after the results.", "structure": {"cell": {"a": 3.578, "c": 7.049}, "sites": [["Ni", "1a", 0, 0, 0], ["Ni", "4i", 0, 0.5, 0.2429], ["Zn", "1c", 0.5, 0.5, 0], ["Sb", "1b", 0, 0, 0.5]], "relaxed_in": "r²SCAN", "starting_structure": "a calculated one from the Alexandria database"}, "values": {"log_moment_slope_with_log_volume": 2.68, "hydrostatic_bulk_modulus_GPa": 162}, "ground_state": {"method": "r²SCAN", "program": "dft", "energy_above_hull_meV_per_atom": 69, "magnetic_order": "antiferromagnetic", "kind_of_order_is_decided_in_this_method": false}, "notes_on_the_results": {"notes": ["With 2% less and more volume (steps of 0.02 in ln V), and the shape and atoms relaxed, in the same magnetic order, the pressure changes by +3.39 and −3.08 GPa, which is a bulk modulus of 162 GPa. Each 1% of volume changes a by 0.42% and c by 0.16%.", "The integral of the spin density's size, which is 0.22 μB per atom, changes by −5.29% when squeezed and by +5.43% when stretched, so d ln m/d ln V is 2.68.", "The remaining notes are on the crystal's structure and ground state.", "The magnetic order is undecided, since the lowest states are too close to rank with confidence. DFT often gives a metal weak moments that the real one lacks, so this one's may not be real."]}, "run_times": {"this_property": ["r²SCAN relaxation in a fixed cell, 5 runs (14 atoms, 484 k-points, spin-polarised): from 25 s (1 step) to 50 s (3 steps) on 16 vCPUs (Intel Xeon), summing to 2.9 min."]}}